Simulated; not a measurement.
{"formula": "Mg2Ag5Sn", "space_group": "I4/mmm", "property": "optical response and colour of a metal", "method": {"name": "r²SCAN", "program": "dft", "known_error": "In our tests on 21 metals, its reflectance near 633 nm missed the measured one by 4 percentage points in the median, but by 19 to 28 in copper, TiN and AuAl₂, and in an earlier test by 38 in VN."}, "notes": ["The spectrum is that of independent particles, without local fields or spin–orbit coupling. The free electrons' damping isn't calculated, but taken as 0.1 eV. The transitions between bands are smeared by 0.1 eV, and their lifetimes, which would smooth peaks and dips, are left out.", "A reflectance is a flat surface's at normal incidence, and the colour is that of its mirror reflection in daylight. They and ε are means over polarisations. The film is free-standing and has that mean ε, and the sunlight is AM1.5G. The sphere is far smaller than the wavelength, and a value for a range is a mean over photon energy.", "r²SCAN puts the filled d bands of Ag too high, so any transitions from them begin too low, in a true metal by some tenths of an eV.", "The lowest plasmon is taken as the first energy at which ε₁ rises through zero with an ε₂ under 2, or under 5 if that zero is sharp. The strongest peak of energy loss can lie far higher. Over 8 eV ε₁ often grazes zero, so the plasmon can be many eV wide, and another zero could have counted. Its energy hasn't been tested against measurement.", "The remaining notes are on the crystal's structure and ground state.", "r²SCAN puts grey tin, the reference for Sn, about 0.1 eV per atom too far below white tin, the metal (against the real difference in Mehl et al., arXiv:2010.07168). So a metal's formation energy can be about 0.1 eV too high for each Sn atom, as our fit to measured intermetallics also finds, with a wide scatter. That changes its energy above the hull only where elemental Sn is a competing phase."], "caution": "The crystal's structure or ground state is in some doubt; see the notes after the results.", "structure": {"cell": {"a": 6.114, "c": 7.897}, "sites": [["Mg", "4c", 0, 0.5, 0], ["Ag", "2a", 0, 0, 0], ["Ag", "8f", 0.25, 0.25, 0.25], ["Sn", "2b", 0, 0, 0.5]], "relaxed_in": "r²SCAN", "starting_structure": "a calculated one from the Alexandria database"}, "values": {"unscreened_plasma_energy_of_free_electrons_eV": 6.84, "least_unscreened_plasma_energy_over_polarisations_eV": 6.65, "polarisation_of_plasmon_and_onset": "none, as they are those of the mean ε", "lowest_plasmon_eV": 8.72, "interband_onset_eV": null, "reflectance_percent": {"450 nm": 76, "550 nm": 82, "633 nm": 83, "650 nm": 83}, "permittivity_at_633_nm": {"ε1": -23, "ε2": 12}, "interband_ε2": {"0.5 eV": 114, "0.75 eV": 75, "1 eV": 52, "1.25 eV": 26, "1.5 eV": 19, "2 eV": 11, "3 eV": 5.7, "5 eV": 2.9}, "plasmonic_quality_−ε1/ε2_at_633_nm": 1.9, "colour_CIELAB": {"L*": 92, "a*": 0, "b*": 5, "C*": 5}, "sunlight_absorbed_by_an_opaque_piece_percent": 17, "daylight_through_a_10_nm_film_percent": 30, "width_of_hyperbolic_range_eV": 0.0, "absorption_of_a_small_sphere_in_water_um2_per_um3": {"400 to 700 nm": 17, "700 to 1350 nm": 1.8}, "mean_interband_ε2_from_800_to_2500_nm": 53}, "ground_state": {"method": "r²SCAN", "program": "dft", "energy_above_hull_meV_per_atom": 45, "magnetic_order": "none"}, "notes_on_the_results": {"notes": ["The free electrons' plasma energy is 6.84 eV (6.9 across c and 6.7 along c). With the transitions between bands, the lowest plasmon lies at 8.72 eV, where the mean ε₁ rises through zero and ε₂, with the free electrons' part, is 1.5.", "The mean ε₂ of the transitions between bands is already over 1 at 0.3 eV, the lowest energy that is looked at, so no onset is given. A clear window, in which it stays under 1 just above the plasmon, is looked for only where the plasmon lies under 5 eV.", "At 633 nm, depending on the polarisation, it reflects 82% across c and 86% along c, a contrast of 4 points.", "The absorption of a small sphere of it in water has no strong, clear peak between 0.5 and 5 eV, but rises to 155 μm² per μm³ by 5 eV. The sphere's plasmon needs ε₁ near −3.5 and a small ε₂.", "The remaining notes are on the crystal's structure and ground state.", "Another structure of this formula, one from Alexandria in space group Pbam, lies 20 meV per atom below the crystal."]}, "run_times": {"this_property": ["r²SCAN single point with independent-particle optics (8 atoms, 432 k-points, 110 bands, k·p interpolation between the k-points): 1.9 min on 4 vCPUs (Intel Xeon)."]}}